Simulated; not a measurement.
{"formula": "MnSc2Se2S2", "space_group": "Cm", "property": "electric field gradients and quadrupole couplings", "method": {"name": "r²SCAN", "program": "dft", "known_error": "In our tests on 74 crystals, none a known magnet or with a U, 83 quadrupole couplings lay typically 10% from the measured ones, but small ones can be far off, and in four salts with nearly degenerate d orbitals Fe's Mössbauer splittings were mostly 1.6 to 3 times too large."}, "notes": ["The gradients are for atoms at rest. Vzz is the tensor's principal value of largest size. A coupling is the size of eQVzz/h, for the isotope's tabulated quadrupole moment Q (Stone, IAEA, INDC(NDS)-0833, 2021). A site's number counts its element's sites in the structure's order.", "The gradients are those of the magnetic state, whose order, uneven filling of the orbitals or slight distortion can give a site a gradient or an asymmetry that the structure's symmetry forbids. Where it makes a site's atoms differ, the largest is given. An NQR line leaves out the hyperfine field of that order, which would split it.", "The remaining notes are on the crystal's structure and ground state.", "r²SCAN can choose the wrong magnetic order, or give one to a crystal that really has none."], "caution": "Some of these results are doubtful; see the notes after them.", "structure": {"cell": {"a": 13.877, "b": 3.757, "c": 6.545, "beta": 117.58}, "sites": [["Mn", "2a", 0, 0, 0], ["Sc", "2a", 0.262, 0, 0.3071], ["Sc", "2a", 0.7312, 0, 0.7543], ["Se", "2a", 0.1135, 0, 0.4644], ["Se", "2a", 0.369, 0, 0.053], ["S", "2a", 0.6335, 0, 0.0099], ["S", "2a", 0.867, 0, 0.5789]], "relaxed_in": "r²SCAN", "starting_structure": "a calculated one, made by putting other elements into a structure from the Materials Project or the Crystallography Open Database and relaxing it with the learned potential PET-OMat"}, "values": {"sites": {"Mn": {"Vzz_1e21_V_per_m2": -1.98, "asymmetry": 0.24, "isotope": "55Mn", "quadrupole_coupling_size_MHz": 15.8, "highest_NQR_line_MHz": 4.68}, "Sc1": {"Vzz_1e21_V_per_m2": -0.25, "asymmetry": 0.94, "Vzz_axis": "towards a neighbouring Se", "isotope": "45Sc", "quadrupole_coupling_size_MHz": 1.33, "highest_NQR_line_MHz": 0.258}, "Sc2": {"Vzz_1e21_V_per_m2": 0.42, "asymmetry": 0.62, "Vzz_axis": "along b", "isotope": "45Sc", "quadrupole_coupling_size_MHz": 2.26, "highest_NQR_line_MHz": 0.464}, "Se1": {"Vzz_1e21_V_per_m2": 6.0, "asymmetry": 0.89}, "Se2": {"Vzz_1e21_V_per_m2": -6.4, "asymmetry": 0.07}, "S1": {"Vzz_1e21_V_per_m2": -3.47, "asymmetry": 0.52, "isotope": "33S", "quadrupole_coupling_size_MHz": 5.82, "highest_NQR_line_MHz": 3.04}, "S2": {"Vzz_1e21_V_per_m2": 2.54, "asymmetry": 0.59, "isotope": "33S", "quadrupole_coupling_size_MHz": 4.26, "highest_NQR_line_MHz": 2.25}}}, "ground_state": {"method": "r²SCAN", "program": "dft", "energy_above_hull_meV_per_atom": 32, "magnetic_order": "antiferromagnetic"}, "notes_on_the_results": {"notes": ["Where the asymmetry is near 1, Vzz's sign and axis say little.", "The remaining notes are on the crystal's structure and ground state.", "Without a U, the gap in r²SCAN of a compound with moments on an open d shell can be several times too narrow."]}, "run_times": {"this_property": ["r²SCAN single point with electric field gradients (14 atoms, 120 k-points, spin-polarised): 42 s on 16 vCPUs (AMD EPYC)."]}}